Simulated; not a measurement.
{"formula": "Mn22GeC6", "space_group": "P-1", "property": "relaxed structure and formation energy", "method": {"name": "r²SCAN", "program": "dft", "known_error": "On magnetic metals in our tests, it missed measured formation enthalpies by 0.08 eV per atom and volumes by 2% on average. Its competing phases and elements may have used any of our builds. Put on one zero, their energies agreed within 0.13 meV per atom in nine of ten, but about one magnetic run in fifty ended in another state."}, "notes": ["A learned potential took the relaxation's first steps, and DFT finished it. No distortion of lower symmetry was looked for, except any that an order of spins or orbitals brings, so the crystal may be unstable against one.", "The hull is built from a list of measured and predicted phases of these elements, in the same method. Most of those were relaxed by a learned potential and then loosely by DFT, which in a few left the potential's cell as it was.", "In our tests the cohesive energies of 22 transition metals missed by 0.4 eV per atom on average, and a compound carries its elements' errors in proportion.", "The states at the Fermi level are averaged over about 0.1 eV.", "A label such as Mn1 counts that element's sites, in the structure's order.", "Our list of phases has no other structure of this formula, so none was compared.", "A non-collinear magnetic order, of which none was calculated, may be lower.", "r²SCAN can give a metal moments that are too large, or that the real one lacks, and can choose the wrong order.", "r²SCAN's large moments on Mn made several metals' volumes over 5% too large in our tests."], "caution": "Some of these results are doubtful; see the notes after them.", "values": {"formation_energy_eV_per_atom": 0.005, "energy_above_hull_meV_per_atom": 92, "cohesive_energy_eV_per_atom": 4.15, "band_gap_eV": 0.0, "states_at_fermi_level_per_eV_per_atom": 0.59, "unenhanced_sommerfeld_coefficient_mJ_per_K2_per_mol_of_atoms": 1.38, "density_g_per_cm3": 7.21, "volume_Å3_per_atom": 10.75, "magnetic_order": "antiferromagnetic", "kind_of_order_is_decided_in_this_method": false, "net_moment_μB_per_formula_unit": 0.0, "dimensions_of_bonding": 3, "is_polar": false, "nearest_neighbours_Å": {"Mn–C": 2.02, "Mn–Mn": 2.35, "Mn–Ge": 2.56}, "neighbours": {"Mn1, Mn2, Mn6, Mn7 and Mn8": "2 C at 2.14 to 2.34 Å, 11 Mn at 2.35 to 3.03 Å and 1 Ge at 2.57 to 2.64 Å", "Mn3": "2 C at 2.10 and 2.37 Å, 11 Mn at 2.46 to 2.97 Å and 1 Ge at 2.56 Å", "Mn4, Mn9, Mn10 and Mn11": "3 C at 2.02 to 2.09 Å and 10 Mn at 2.45 to 2.79 Å", "Mn5": "16 Mn (4 at 2.45 to 2.52 and 12 at 2.85 to 3.03 Å)", "Ge": "12 Mn at 2.56 to 2.64 Å [cuboctahedron]", "C1, C2 and C3": "8 Mn at 2.02 to 2.37 Å [CMn₈ square antiprism]"}, "lowest_mixture_of_other_formulas": [{"formula": "Mn4C", "space_group": "Pm-3m", "share_of_atoms": 0.776, "formation_energy_eV_per_atom": -0.076, "structure_is_from": "our own calculations"}, {"formula": "Mn3GeC", "space_group": "Cmcm", "share_of_atoms": 0.172, "formation_energy_eV_per_atom": -0.142, "structure_is_by_analogy": true}, {"formula": "Mn2C", "space_group": "Pnnm", "share_of_atoms": 0.052, "formation_energy_eV_per_atom": -0.077, "structure_is_by_analogy": true}], "energy_above_that_mixture_meV_per_atom": 92}, "structure": {"cell": {"a": 7.543, "b": 7.571, "c": 7.581, "alpha": 61.14, "beta": 60.37, "gamma": 60.94}, "sites": [["Mn", "2i", 0.0087, 0.9967, 0.3407], ["Mn", "2i", 0.0095, 0.6579, 0.3433], ["Mn", "2i", 0.0151, 0.3389, 0.9837], ["Mn", "2i", 0.15, 0.6202, 0.6188], ["Mn", "2i", 0.2483, 0.2496, 0.2457], ["Mn", "2i", 0.3334, 0.999, 0.6586], ["Mn", "2i", 0.3362, 0.6561, 0.9954], ["Mn", "2i", 0.3522, 0.9869, 0.9977], ["Mn", "2i", 0.3753, 0.3791, 0.3889], ["Mn", "2i", 0.387, 0.8482, 0.3835], ["Mn", "2i", 0.3876, 0.3873, 0.8444], ["Ge", "1a", 0, 0, 0], ["C", "2i", 0.2856, 0.2934, 0.7102], ["C", "2i", 0.287, 0.7111, 0.2924], ["C", "2i", 0.2932, 0.7148, 0.7111]], "relaxed_in": "r²SCAN", "before_relaxation": {"source": "a calculated one from the Alexandria database", "space_group": "Fm-3m", "cell": {"a": 10.429}, "sites": [["Mn", "8c", 0.25, 0.25, 0.25], ["Mn", "32f", 0.3823, 0.3823, 0.3823], ["Mn", "48h", 0, 0.1707, 0.1707], ["Ge", "4a", 0, 0, 0], ["C", "24e", 0.2802, 0, 0]]}}, "notes_on_the_results": {"notes": ["The crystal's relaxation began in space group Fm-3m with 29 atoms in the primitive cell, and didn't keep that symmetry.", "Through their 2 to 3 C, Mn1 to Mn4 and Mn6 to Mn11 each share edges with 0 to 3 Mn, and corners with 14 to 15 Mn (Mn–C–Mn 69 to 146°). That count leaves out Ge.", "The formation energy is relative to antiferromagnetic δ-Mn (lower in r²SCAN than its usual form), diamond Ge and graphite.", "The Mn₃GeC in the mixture lies 27 meV per atom below a measured form, which is in space group I4/mcm (COD 1534293).", "The magnetic order is undecided, since the lowest states are too close to rank with confidence."]}, "run_times": {"relaxation_and_ground_state": ["The learned potential PET-OMat, first guess at the structure, which DFT may not use (29 atoms): 7 s on 4 vCPUs (Intel Xeon).", "r²SCAN single point, with its SCF unconverged (29 atoms, 4×4×4 k-mesh, spin-polarised): 6.5 min on 4 vCPUs (Intel Xeon).", "r²SCAN single point, with its SCF unconverged (29 atoms, 5×5×5 k-mesh, spin-polarised, light settings): 15 min on 16 vCPUs (Intel Xeon).", "r²SCAN single point (29 atoms, 4×4×4 k-mesh, spin-polarised): 5.7 min on 16 vCPUs (Intel Xeon).", "r²SCAN single point (29 atoms, 5×5×5 k-mesh, spin-polarised, light settings): 14 min on 32 vCPUs (Intel Xeon).", "r²SCAN relaxation, 8 runs (29 atoms, 5×5×5 k-mesh, spin-polarised): from 67 s (12 steps) to 11 min (9 steps) on 16 vCPUs (Intel Xeon), summing to 43 min.", "r²SCAN single point, 7 runs (29 atoms, 5×5×5 k-mesh, spin-polarised, light settings): 44 s to 2.1 min each on 4 vCPUs (Intel Xeon), summing to 9.7 min.", "r²SCAN single point, 97 runs (spin-polarised): from 8 s to 9.4 min (both of those: 29 atoms, 5×5×5 k-mesh, light settings) on 16 vCPUs, summing to 2.8 h.", "r²SCAN single point with band energies, 2 runs (29 atoms, 7×7×7 k-mesh, spin-polarised): 9.3 min (bands at 210 k-points) and 9.5 min (bands at 211 k-points) on 16 vCPUs (Intel Xeon).", "Together these used 76 vCPU-hours."]}}